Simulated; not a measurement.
{"molecule": "HfCl3(NH2)", "what": "The cross section and rate for the ionisation of amidotrichlorohafnium by electrons, with its polarisability, in the gas", "formula": "H2Cl3HfN", "ligands": {"NH2": "amido"}, "about": "Each species is calculated as one molecule in vacuum, in its lowest form found. Molecules are chosen to fill series, and some have never been made.", "series": ["The ions of MCl3(NH2), in the gas", "The ions of Hf(NH2)X3, in the gas", "The ions of HfCl3X, in the gas", "The ions of HfClₙ(NH2), in the gas", "The ions of HfCl₄₋ₙ(NH2)ₙ, in the gas"], "method": {"structure": "The lowest form found of the neutral, a singlet, from starts that the learned potential OrbMol-v2 proposed. It was relaxed in ωB97X-D3(BJ), in PySCF.", "cross_section": "The binary-encounter-Bethe (BEB) model of Kim and Rudd (Phys. Rev. A 50, 3954), a formula with no fitted constant, on the binding and kinetic energies of Hartree–Fock orbitals from PySCF 2.15.1. Those are in def2-TZVP. The level with the largest share (97%) of the orbital that ωB97X-D3(BJ)'s ion lacks is moved to ωB97M-V's vertical ionisation energy, as is any that lies above that, and the others keep Hartree–Fock's energies, which are often too deep. The rates depend strongly on those levels, so they're rougher than the peak. It's the total over all the ions that a collision gives, but leaves out excitation followed by autoionisation. Orbitals of like energies are listed together. Atoms beyond Ne have that basis uncontracted, and SBKJC core potentials, after Huo and Kim (Chem. Phys. Lett. 319, 576). Ionisation from those cores is left out.", "on_G₀W₀'s_levels": "The same sum, on ωB97X-D3(BJ)'s orbitals in that basis, with their binding energies from PySCF's G₀W₀ (density-fitted, by analytic continuation), and with no level moved. Each estimates a band of the photoelectron spectrum, without spin–orbit coupling, though beyond about 20 eV a real band often breaks up into satellites. Levels that DFT puts deeper than 40 eV only keep DFT's energies, and are marked so. A level's make-up is Löwdin's, in the free atoms' orbitals.", "dipole_and_polarisability": "ωB97M-V without its VV10 term, in PySCF, with all electrons in x2c-TZVPPall and diffuse functions. The polarisability is the electronic part alone, from the dipole in small static fields."}, "checks_against_measurements": ["On 1 measured peak cross section of a transition metal's compound, BEB on Hartree–Fock's levels is off by 0.30 Å² (2.0%), but that is too few to judge. BEB on G₀W₀'s levels is off by 9.7%.", "The rates, and the cross sections away from the peak, aren't checked.", "On 23 measured first photoelectron bands of transition metals' compounds (mostly closed shells), G₀W₀ is off by a mean of 0.25 eV (2.6%) and at most 0.7 eV, which passes the limit of 5% that was set beforehand. Their deeper levels aren't checked.", "On 16 measured polarisabilities (of hydrides, halides, three metallocenes and OsO4), ωB97M-V is off by a mean of 0.31 Å³ (3.6%), which passes the limit of 6% that was set beforehand, as do its trends. It had no case like this one, so this counts as unchecked."], "vertical_ionisation_energy_eV": {"ωB97M-V": 10.46, "PBE0-D3(BJ)": 10.19, "r²SCAN-D4": 9.99, "B2GP-PLYP-D3(BJ)": 10.42, "CCSD(T)": 10.5}, "Hartree–Fock_orbitals_[binding_eV,kinetic_eV,electrons]": [[11.7, 36.3, 2, "moved to the ionisation energy"], [12.5, 23.5, 2], [13.0, 23.4, 4], [13.4, 22.0, 4], [13.6, 22.3, 2], [14.1, 26.0, 4], [14.7, 25.6, 2], [15.9, 40.3, 2], [18.4, 34.9, 2], [29.3, 16.0, 6], [30.8, 49.7, 2], [46.8, 43.0, 6], [83.5, 33.2, 2], [423.5, 601.9, 2]], "BEB_cross_section_Å²": {"12 eV": 0.171, "15 eV": 1.54, "20 eV": 5.31, "30 eV": 10.2, "50 eV": 14.1, "70 eV": 15.0, "100 eV": 14.5, "200 eV": 11.5, "500 eV": 6.68, "1000 eV": 4.04}, "its_peak": {"eV": 74, "Å²": 15.0}, "BEB_rate_coefficient_for_Maxwellian_electrons_m³_per_s": {"kT = 2 eV": {"value": 2.2e-16, "with_the_methods'_highest_and_lowest_ionisation_energies": [2.1e-16, 2.4e-16]}, "kT = 3 eV": {"value": 2.3e-15, "with_the_methods'_highest_and_lowest_ionisation_energies": [2.3e-15, 2.4e-15]}, "kT = 5 eV": {"value": 1.8e-14, "with_the_methods'_highest_and_lowest_ionisation_energies": [1.8e-14, 1.8e-14]}, "kT = 10 eV": {"value": 1e-13, "with_the_methods'_highest_and_lowest_ionisation_energies": [1e-13, 1e-13]}}, "on_G₀W₀'s_levels": {"G₀W₀_levels_[binding_eV,kinetic_eV,electrons,make-up]": [[10.7, 37.3, 2, "71% N 2p, 24% Cl 3p"], [11.8, 23.8, 2, "99% Cl 3p"], [12.2, 23.7, 4, "90% Cl 3p"], [12.5, 22.4, 4, "88% Cl 3p"], [12.7, 22.8, 2, "79% Cl 3p"], [13.1, 26.1, 4, "82% Cl 3p"], [13.6, 27.2, 2, "74% Cl 3p"], [14.4, 39.5, 2, "61% N 2p"], [17.2, 35.6, 2, "64% N 2p, 30% H 1s"], [24.6, 16.2, 6, "89% Cl 3s"], [26.7, 49.9, 2, "59% N 2s, 28% H 1s"], [42.5, 43.0, 6, "97% Hf 5p", "DFT's"], [74.7, 33.6, 2, "98% Hf 5s", "DFT's"], [392.3, 601.4, 2, "100% N 1s", "DFT's"]], "BEB_cross_section_Å²": {"12 eV": 0.16, "15 eV": 2.4, "20 eV": 6.63, "30 eV": 12.0, "50 eV": 16.2, "70 eV": 16.9, "100 eV": 16.3, "200 eV": 12.7, "500 eV": 7.34, "1000 eV": 4.42}, "its_peak": {"eV": 70, "Å²": 16.9}, "BEB_rate_coefficient_for_Maxwellian_electrons_m³_per_s": {"kT = 2 eV": 3e-16, "kT = 3 eV": 3e-15, "kT = 5 eV": 2.2e-14, "kT = 10 eV": 1.2e-13}, "agreement": "Its first level, at 10.67 eV, is 2% above ωB97M-V's vertical ionisation energy. Its peak is 13% above that on Hartree–Fock's levels, and its rate at kT = 3 eV is 34% above theirs."}, "in_ωB97M-V": {"dipole_moment_D": 2.59, "mean_polarisability_Å³": 13.3}, "atoms_in_ωB97X-D3(BJ)_Å": "Hf 0.000 0.000 0.000; Cl 0.421 -2.227 -0.558; Cl -0.821 1.290 -1.763; Cl 1.955 0.973 0.841; N -1.405 -0.010 1.419; H -1.541 -0.745 2.101; H -2.081 0.725 1.580", "run_times": ["ωB97X-D3(BJ) relaxations of a neutral species, with its vibrations, and its single points in four functionals and with spin–orbit coupling, and its ions at that structure, its Hartree–Fock orbitals and its dipole in small fields, in PySCF (7 atoms): 469 s on 8 vCPUs (AMD EPYC).", "ωB97X-D3(BJ) single points of a neutral and its cation, with the neutral's Hartree–Fock orbitals and G0W0 levels, in PySCF (7 atoms): 95 s on 4 vCPUs (AMD EPYC)."]}